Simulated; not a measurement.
{"formula": "Ta2VRu", "space_group": "Fm-3m", "property": "Mössbauer parameters", "of": {"nucleus": "99Ru"}, "method": {"name": "r²SCAN", "program": "dft", "known_error": "In our tests its isomer shifts missed 11 measured ones by 0.06 mm/s on average, of a range of 1.9."}, "notes": ["The parameters are for atoms at rest. Velocities are for the γ ray of 89.4 keV.", "The hyperfine field rests on the calculated magnetic order, leaves out its orbital and dipolar parts, which can be as large, and isn't given as a value. In our tests on two oxides, with parallel spins, it was 0.9 and 2.9 times the measured one.", "The isomer shift is against Ru metal, from the density at the nucleus by a straight line that is fitted to the measured shifts of 11 sites. Four of those are complex ions, which we calculated in salts of our own choice.", "The values leave out spin–orbit coupling.", "The remaining notes are on the crystal's structure and ground state.", "r²SCAN can give a metal moments that are too large, or that the real one lacks, and can choose the wrong order."], "values": {"sites": {"Ru": {"isomer_shift_mm_per_s": 0.15, "quadrupole_coupling_mm_per_s": 0, "contact_hyperfine_field_T": null}}}, "structure": {"cell": {"a": 6.297}, "sites": [["Ta", "8c", 0.25, 0.25, 0.25], ["V", "4a", 0, 0, 0], ["Ru", "4b", 0.5, 0.5, 0.5]], "relaxed_in": "r²SCAN", "starting_structure": "a calculated one from the Materials Project"}, "ground_state": {"method": "r²SCAN", "program": "dft", "energy_above_hull_meV_per_atom": 33, "magnetic_order": "ferromagnetic"}, "notes_on_the_results": {"notes": ["At Ru the calculation gives a contact hyperfine field of −4.4 T, counted as positive along the crystal's net spin moment.", "By Löwdin's projections, Ru's d orbitals hold 7.26 electrons. These counts move charge from anions to cations, so they compare only between sites with like neighbours, and to about 0.03 electron.", "The remaining notes are on the crystal's structure and ground state.", "The crystal lies 33 meV per atom above another structure of this formula, one from OQMD in space group P4/mmm."]}, "run_times": {"this_property": ["r²SCAN single point with electric field gradients (4 atoms, 25×25×25 k-mesh, spin-polarised): 31 s on 16 vCPUs (AMD EPYC).", "r²SCAN single point with electric field gradients (4 atoms, 18×18×18 k-mesh, spin-polarised): 41 s on 4 vCPUs (AMD EPYC).", "r²SCAN single point (4 atoms, 15×15×15 k-mesh, spin-polarised): 32 s on 4 vCPUs (AMD EPYC).", "Together these used 13 vCPU-minutes."]}}